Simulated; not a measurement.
{"material": "amorphous Zn₅₄In₃₁Al₁₅ oxide", "nominal_atomic_percent": {"Al": 6.73, "In": 13.9, "O": 55.16, "Zn": 24.22}, "how_its_cells_were_made": "The learned potential PET-MAD-S 1.6 cooled 6 melts of about 99 atoms (starting temperature 2800 to 3600 K) at 62 to 240 K/ps, with its pressure corrected to DFT's, to 45% of their starting temperature, and then to 300 K in a few ps. VASP, in r²SCAN+rVV10 without spin, then relaxed each glass's atoms and volume at 0 K. Springs kept the hot anions from pairing. So fast a quench leaves more disorder than a real glass has, and the composition may really crystallise or unmix.", "cell": "Number 5 of 6. One cell's values scatter about the glass's.", "atoms_in_the_cell": {"Al": 6, "In": 14, "O": 54, "Zn": 24}, "structure": {"method": "A learned potential's quench, last relaxed in r²SCAN+rVV10 by our DFT code.", "cubic_cell_side_angstrom": 10.696, "positions_angstrom": {"Al": [[8.9, 5.52, 6.55], [9.87, 8.13, 3.13], [4.07, 2.12, 1.27], [4.85, 10.4, 2.9], [3.03, 9.83, 0.56], [6.07, 3.03, 9.62]], "In": [[1.07, 5.85, 5.07], [0.35, 7.86, 0.1], [9.67, 2.9, 4.39], [7.85, 10.65, 2.74], [8.09, 5.53, 2.92], [8.82, 8.3, 8.27], [2.23, 2.91, 4.23], [1.02, 10.1, 8.25], [2.44, 7.94, 2.79], [1.13, 2.77, 10.05], [3.52, 4.5, 7.43], [3.09, 6.2, 10.32], [7.1, 8.29, 5.09], [8.8, 4.88, 9.85]], "O": [[2.51, 10.37, 9.7], [5.31, 5.26, 6.52], [8.53, 7.35, 3.99], [7.47, 2.05, 9.21], [1.55, 9.45, 1.48], [0.69, 7.55, 3.84], [9.77, 6.67, 9.39], [6.88, 6.75, 1.6], [1.73, 7.48, 9.2], [6.15, 9.17, 3.01], [2.07, 4.9, 3.45], [2.59, 9.45, 7.03], [4.33, 5.23, 0.89], [10.48, 6.28, 6.61], [9.77, 9.85, 2.84], [2.71, 6.25, 6.37], [0.6, 3.78, 5.53], [6.17, 4.5, 3.32], [10.2, 9.45, 9.71], [10.25, 9.29, 7.01], [7.11, 7.78, 9.57], [5.28, 8.3, 6.05], [0.84, 1.58, 8.37], [6.58, 2.56, 6.14], [8.36, 4.66, 5.1], [10.62, 1.52, 0.78], [10.64, 4.24, 0.17], [8.4, 2.04, 2.85], [9.03, 4.27, 7.84], [2.06, 4.68, 8.92], [9.39, 1.81, 6.21], [4.03, 8.33, 0.72], [7.84, 10.24, 4.91], [7.95, 4.29, 1.01], [0.69, 1.69, 3.68], [3.23, 2.98, 6.04], [4.08, 0.3, 1.41], [4.66, 2.73, 8.55], [2.96, 2.27, 10.67], [4.45, 6.92, 8.78], [5.65, 2.59, 0.61], [3.44, 9.66, 3.65], [5.25, 10.33, 9.21], [7.82, 10.18, 0.62], [6.59, 4.74, 9.38], [9.58, 7.44, 1.52], [4.1, 6.79, 3.5], [1.7, 6.62, 1.2], [7.77, 6.89, 6.9], [7.65, 10.04, 7.78], [3.76, 2.86, 2.8], [5.94, 1.06, 3.22], [9.94, 4.47, 2.92], [4.97, 0.29, 6.05]], "Zn": [[6.59, 2.82, 2.37], [0.32, 2.67, 6.99], [9.5, 3.03, 1.45], [0.75, 5.12, 1.93], [0.68, 6.04, 8.29], [9.09, 10.62, 6.38], [5.3, 7.6, 2.18], [3.03, 7.77, 7.7], [3.8, 1.05, 9.27], [6.55, 0.98, 5.09], [7.11, 0.17, 9.56], [9.59, 0.12, 0.15], [7.91, 8.1, 0.63], [4.07, 4.86, 2.79], [5.74, 9.8, 7.38], [3.6, 9.71, 5.51], [6.23, 6.27, 8.08], [4.75, 2.05, 6.7], [4.41, 6.64, 5.41], [0.6, 0.32, 2.38], [6.4, 4.25, 5.25], [5.29, 8.45, 9.84], [8.05, 2.59, 7.44], [6.18, 5.26, 0.56]]}}, "density": {"method": "The volume that VASP's r²SCAN+rVV10 gave after the learned potential's quench.", "known_error": "It was 4% from the measured density (root mean square) in 45 oxide glasses and dense films.", "g_per_cm3": 5.7}, "thermal_conductivity": {"method": "Calculated by the harmonic theory of Allen and Feldman, in r²SCAN+rVV10 without spin, by our plane-wave PAW DFT code. That relaxed the cell's atoms again at its volume, to 0.003 eV/Å, and found its force constants by perturbation theory, at 500 eV and Γ. They were interpolated to 4×4×4 wavevectors, with the long-ranged forces of the Born charges. A mode's diffusivity sums its couplings to the others by the heat flux, and we gave that sum's delta function a Gaussian's standard deviation of 1.1 meV, which is four spacings of the lower half of the modes. The modes have Bose–Einstein statistics, and the structure is frozen at every temperature. Anharmonicity, the long free paths of sound waves, any electrons' heat and a film's interfaces are left out.", "known_error": "It usually reads low, and it failed its check on films. For about 55 bulk oxide glasses at room temperature, it gave a median 0.8 of the measured value, and 0.65 to 1.1 for eight in ten. About a quarter of those were measured as diffusivities, which we multiplied by our own heat capacities. For 19 oxide and nitride films the median was 0.8 too, but that range was 0.5 to 1.6, and it predicted the changes between one laboratory's films no better than assuming none. In–Zn and In–Ga–Zn oxides read 0.45 to 0.75, and no oxide of Hf or Zr could be checked. Other temperatures are nearly unchecked, and the cold values can be much lower still, as Si₃N₄'s was at 100 K.", "at_300_k_w_per_m_k": 0.742, "along_x_y_and_z_at_300_k_w_per_m_k": [0.759, 0.712, 0.755], "by_temperature_w_per_m_k": {"100 K": 0.424, "150 K": 0.553, "200 K": 0.641, "250 K": 0.701, "300 K": 0.742, "400 K": 0.791, "500 K": 0.817, "600 K": 0.833}}, "dielectric_response": {"method": "Perturbation theory in r²SCAN+rVV10 by our DFT code, on a shifted 2×2×2 mesh, with the ions' part from the harmonic modes at Γ. One soft mode can dominate that part in a cell.", "known_error": "These weren't themselves checked against measurements. In 356 oxide cells both constants were a median 2% above those of a method in VASP, whose static constant erred by about 25% against measured oxides. That one was 1.6 to 1.8 times too high for five of nine films with much La or Zr, and only 0.4 to 0.6 of the four highest measured constants, those of Nb₂O₅, SrTa₂O₆, LaLuO₃ and a bismuth borate.", "electronic_dielectric_constant": 4.08, "static_dielectric_constant": 13.4, "mean_born_charges_e": {"Al": 2.72, "In": 3.19, "O": -2.05, "Zn": 2.07}}, "notes_on_the_results": {"remarks": ["1 of the 6 melts showed Bragg peaks at first, and ended amorphous only when cooled again, faster."]}, "run_times": ["r²SCAN+rVV10 relaxation, perturbation theory with a field and Allen–Feldman sums in our DFT code (98 atoms): 711 s on 16 vCPUs (AMD EPYC)."]}